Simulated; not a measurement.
{"formula": "Ca2InN", "space_group": "Cmcm", "property": "optical response and colour of a metal", "method": {"name": "r²SCAN", "program": "dft", "known_error": "In our tests on 21 metals, its reflectance near 633 nm missed the measured one by 4 percentage points in the median, but by 19 to 28 in copper, TiN and AuAl₂, and in an earlier test by 38 in VN."}, "notes": ["The spectrum is that of independent particles, without local fields or spin–orbit coupling. The free electrons' damping isn't calculated, but taken as 0.1 eV. The transitions between bands are smeared by 0.1 eV, and their lifetimes, which would smooth peaks and dips, are left out.", "A reflectance is a flat surface's at normal incidence, and the colour is that of its mirror reflection in daylight. They and ε are means over polarisations. The film is free-standing and has that mean ε, and the sunlight is AM1.5G. The sphere is far smaller than the wavelength, and a value for a range is a mean over photon energy.", "The lowest plasmon is taken as the first energy at which ε₁ rises through zero with an ε₂ under 2, or under 5 if that zero is sharp. The strongest peak of energy loss can lie far higher. Over 8 eV ε₁ often grazes zero, so the plasmon can be many eV wide, and another zero could have counted. Its energy hasn't been tested against measurement."], "structure": {"cell": {"a": 3.485, "b": 20.296, "c": 4.971}, "sites": [["Ca", "4c", 0, 0.1216, 0.25], ["Ca", "4c", 0, 0.281, 0.25], ["In", "4c", 0, 0.4618, 0.25], ["N", "4c", 0, 0.6995, 0.25]], "relaxed_in": "r²SCAN", "starting_structure": "a measured one from the Crystallography Open Database"}, "values": {"unscreened_plasma_energy_of_free_electrons_eV": 2.81, "least_unscreened_plasma_energy_over_polarisations_eV": 0.53, "polarisation_of_plasmon_and_onset": "along a", "lowest_plasmon_eV": 11.1, "interband_onset_eV": null, "reflectance_percent": {"450 nm": 40, "550 nm": 42, "633 nm": 46, "650 nm": 47}, "permittivity_at_633_nm": {"ε1": 6.7, "ε2": 10}, "interband_ε2": {"0.5 eV": 18, "0.75 eV": 36, "1 eV": 10, "1.25 eV": 6.4, "1.5 eV": 5.5, "2 eV": 10, "3 eV": 11, "5 eV": 3.9}, "colour_CIELAB": {"L*": 71, "a*": 3, "b*": 2, "C*": 4}, "sunlight_absorbed_by_an_opaque_piece_percent": 52, "daylight_through_a_10_nm_film_percent": 41, "width_of_hyperbolic_range_eV": 1.15, "absorption_of_a_small_sphere_in_water_um2_per_um3": {"400 to 700 nm": 23, "700 to 1350 nm": 5.5}, "mean_interband_ε2_from_800_to_2500_nm": 19}, "ground_state": {"method": "r²SCAN", "program": "dft", "energy_above_hull_meV_per_atom": 0, "magnetic_order": "none"}, "notes_on_the_results": {"notes": ["The free electrons' plasma energy is 2.81 eV (4.0 along a, 0.5 along b and 2.8 along c). The plasmon is given for light polarised along a, where the crystal conducts best. That polarisation's ε₁ first rises through zero at 0.42 eV, but with an ε₂ of 27 that is too damped to count as a plasmon. The lowest zero that is sharp, or has little loss, is the plasmon at 11.10 eV. By axis, the lowest plasmons are: none under 8 eV (a zero at 0.42 eV is too damped) along a, none under 8 eV (a zero at 0.10 eV is too damped) along b and 6.40 eV (a zero at 0.47 eV is too damped) along c.", "Up to 8 eV, the mean ε₂ of the transitions between bands has local peaks of 63 at 0.6 eV and 11 at 3.0 eV. For light polarised along a, the ε₂ of the transitions between bands is already over 1 at 0.3 eV, the lowest energy that is looked at, so no onset is given. A clear window, in which it stays under 1 just above the plasmon, is looked for only where the plasmon lies under 5 eV.", "At 633 nm, by axis, ε is −4.1 + 4.4i along a, 12 + 7.0i along b and 13 + 19i along c. Depending on the polarisation, it reflects 56% along a, 34% along b and 48% along c, a contrast of 22 points.", "The absorption of a small sphere of it in water has no strong, clear peak between 0.5 and 5 eV, but rises to 119 μm² per μm³ by 5 eV. The sphere's plasmon needs ε₁ near −3.5 and a small ε₂.", "From 0.78 eV to 1.93 eV the crystal is hyperbolic: ε₁ is negative for one polarisation and positive for another, and in both larger in size than ε₂. The loss matters least at 1.10 eV, where ε is −33 + 15i along a, 14 + 6.2i along b and 2.2 + 6.4i along c. Its lower end is set by the negative ε₁, where ε is −76 + 78i along a. Its upper end is set by the negative ε₁, where ε is −4.2 + 4.3i along a."]}, "run_times": {"this_property": ["r²SCAN single point with independent-particle optics (8 atoms, 400 k-points, 71 empty bands): 44 min on 4 vCPUs (AMD EPYC)."]}}